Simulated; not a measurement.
{"material": "amorphous SiO₂/largely crystalline HfO₂ with an oxide layer of 75% Li and 25% Ta", "family": "dipole layers between amorphous silica and largely crystalline hafnia", "design": {"dopant": "Ta", "codopant": "Li", "share": 75}, "added_cations_1e14_per_cm2": {"Li": 5.44, "Ta": 1.81}, "method": "Learned potentials made this structure. NEP89 quenched the two films, and PET-MAD relaxed them, and then, with every mass set to 25 u, melted the middle of the stack at 5000 K, held it at 3200 K for 4.5 ps, cooled it to 1400 K in 9 ps and then to 100 K, and relaxed it. r²SCAN at 500 eV (PAW, Γ point, dipole correction) then relaxed it for up to 12 steps, towards 0.12 eV/Å. Atoms tagged 0 stayed where the potentials put them, and those tagged 2 moved as one body. The undoped stacks' and crystalline oxides' values were calculated beforehand in the DFT code, with the same PAW files. A threshold shift is the vacuum step of a blank, which is the same stack with a layer of HfO₂, less this stack's.", "check_against_measurements": "This method missed its check: for six elements, differences between mean shifts were 0.32 V off, where 0.25 was allowed and predicting no change gives 0.44. That supports a large change's direction, and not its size. The other quantities are unchecked. No measured shift was compared for Li.", "limits": "There is no silicon channel, gate metal or fixed charge, and the layer was put at the interface by hand. The potentials have no explicit long-range electrostatics. PET-MAD's energies favour large dipoles more than r²SCAN's do, so it probably exaggerates differences between layers. The slab's free faces can set its gap. The melt's height is fixed by an assumed volume for each oxide, which the added thickness mostly repeats.", "note": "This is one small glass. Its step scatters from glass to glass by 0.6 to 1.2 V, depending on the layer, so only the mean of many is a prediction. A state's shares are as the DFT code divides it among the atoms, and another division would give other shares.", "zero_of_the_shifts": "The blank only adds HfO₂ to HfO₂, which should shift nothing, yet its vacuum step lies 0.26 ± 0.05 V from that of the stack with no layer, for an unknown cause. So the zero of these shifts is unsure by about that much, and those from the blank were mostly more negative than the measured ones.", "threshold_shift_of_all_cells_V": {"mean": -0.899, "standard_error": 0.077, "cells": 127, "mean_from_the_stack_with_no_layer": -0.644}, "r2SCAN": {"vacuum_step_hafnia_less_silica_eV": -1.323, "slab_gap_eV": 4.134, "highest_filled_state_shares": {"O": 0.94, "Si": 0.02, "Hf": 0.02, "Li": 0.01, "Ta": 0.01}, "lowest_empty_state_shares": {"O": 0.39, "Si": 0.0, "Hf": 0.61, "Li": 0.0, "Ta": 0.0}, "threshold_shift_V": 0.057, "largest_force_left_eV_per_angstrom": 0.072, "dopants": {"Li": {"effective_coordination_number": 3.13, "oxygen_bond_angstrom": 1.978, "share_of_its_oxygens_on_Si": 0.69, "share_of_its_oxygens_on_Hf": 0.38}, "Ta": {"effective_coordination_number": 5.42, "oxygen_bond_angstrom": 1.971, "share_of_its_oxygens_on_Si": 0.75, "share_of_its_oxygens_on_Hf": 0.08}}, "Si_O_Si_bridges": 40, "oxygens_on_one_Si": 16, "O_O_bonds": 0}, "structure_from_the_learned_potentials": {"cell_angstrom": [10.5, 10.5, 28.0], "elements": "O O Si O O O O O O Si Si O Si Si Si O O O Si O O O Si O O O Si Si O O Si O O O Si O Si O O Si O O O O O Si O Si O Si Si O O Si Si Si O O O O O Si O O O O Si Si O O O O Hf O O Hf Hf O O Hf O O O Hf O O O O O O O O O Hf O O O Hf Hf O O Hf O Hf O O Hf O Hf O Hf O O O Hf O Hf Hf O O O O O Hf Hf O Hf Hf Hf Hf O O O O O O Hf O O O O Hf O O Li Li Ta Li Li O O O O Li O O O Ta Li O", "tags": "0111101110000010111110111110000101101110001000100110001101101110110101012112212111112221121122221122211112222121211112222211211211111122112222221111111111111111", "positions_angstrom": [[4.499, 5.243, 8.03], [2.178, 2.564, 9.473], [2.544, 1.992, 15.076], [7.195, 3.047, 13.697], [8.52, 6.073, 13.763], [5.368, 9.921, 7.86], [8.067, 1.992, 11.44], [7.534, 10.017, 10.896], [1.599, 3.643, 11.726], [0.792, 3.009, 8.681], [7.914, 2.068, 6.406], [8.447, 5.785, 8.54], [2.76, 0.124, 5.666], [0.438, 2.083, 5.896], [7.545, 6.098, 9.841], [2.792, 8.955, 5.253], [3.753, 4.634, 17.196], [7.119, 7.671, 9.847], [9.281, 6.585, 15.14], [9.71, 3.468, 12.603], [10.302, 7.334, 12.199], [0.823, 3.657, 5.511], [3.812, 8.406, 10.819], [6.013, 1.261, 9.824], [7.596, 7.945, 12.429], [0.494, 1.28, 11.937], [2.909, 3.154, 10.81], [3.788, 9.513, 8.054], [1.086, 4.467, 7.962], [6.609, 2.054, 5.401], [2.963, 7.455, 6.084], [4.071, 6.938, 10.173], [4.731, 3.863, 5.776], [3.827, 2.188, 11.676], [4.602, 5.51, 9.612], [4.02, 1.155, 5.248], [4.065, 7.631, 15.317], [8.584, 8.039, 15.509], [2.696, 8.576, 11.95], [8.201, 5.135, 7.083], [9.337, 1.757, 5.653], [6.716, 5.608, 6.514], [0.438, 9.567, 13.47], [8.079, 3.522, 7.111], [2.84, 0.066, 7.285], [6.01, 0.874, 8.276], [6.172, 5.266, 9.947], [5.057, 2.26, 5.934], [9.622, 5.495, 6.313], [0.209, 2.823, 11.476], [6.864, 0.96, 11.165], [3.342, 8.028, 7.561], [1.396, 0.926, 5.206], [5.08, 5.308, 6.501], [8.816, 6.801, 12.35], [8.473, 2.434, 12.972], [7.493, 1.018, 7.597], [2.206, 6.146, 13.061], [3.684, 4.48, 10.377], [1.676, 6.366, 6.1], [8.44, 5.798, 11.139], [6.842, 8.601, 11.14], [10.221, 3.005, 9.908], [4.261, 6.503, 5.703], [3.518, 9.498, 9.651], [8.954, 5.324, 16.07], [0.707, 5.04, 6.45], [0.197, 0.626, 13.443], [0.707, 1.94, 7.478], [1.211, 1.276, 14.532], [5.08, 1.998, 7.547], [5.272, 8.772, 11.497], [9.036, 4.705, 21.255], [5.624, 10.316, 19.148], [5.013, 4.333, 12.743], [3.784, 2.118, 22.361], [7.284, 2.119, 22.363], [5.505, 4.902, 19.154], [5.533, 6.067, 22.736], [1.978, 8.865, 17.449], [5.35, 7.478, 18.74], [6.551, 5.498, 16.917], [0.021, 7.809, 17.589], [9.076, 9.2, 17.134], [0.28, 8.842, 20.979], [9.037, 3.263, 22.785], [3.784, 8.841, 20.976], [2.715, 8.421, 14.781], [7.481, 2.818, 17.129], [3.788, 6.119, 20.777], [7.323, 10.433, 17.057], [2.149, 7.471, 18.917], [7.278, 8.84, 20.978], [9.028, 9.954, 21.262], [7.282, 6.121, 20.777], [9.029, 0.819, 22.735], [2.106, 4.928, 19.161], [0.478, 6.256, 18.727], [5.532, 9.957, 21.265], [7.288, 3.591, 20.969], [2.033, 3.26, 22.778], [0.262, 1.107, 18.634], [5.348, 2.17, 18.384], [5.643, 3.755, 17.078], [8.997, 5.231, 18.965], [0.284, 6.122, 20.776], [5.536, 4.707, 21.254], [5.533, 0.822, 22.741], [0.281, 7.364, 22.365], [0.209, 2.489, 17.066], [3.782, 7.365, 22.365], [3.822, 9.828, 17.391], [9.028, 8.509, 22.79], [4.59, 6.363, 14.509], [9.236, 3.822, 17.367], [0.33, 6.914, 14.815], [7.069, 6.261, 18.648], [0.282, 2.118, 22.359], [2.032, 6.065, 22.732], [3.786, 3.589, 20.967], [2.032, 0.818, 22.732], [0.28, 0.87, 20.776], [9.069, 10.264, 19.029], [7.331, 1.274, 18.623], [7.279, 7.365, 22.366], [0.575, 4.973, 17.248], [2.005, 3.57, 17.387], [2.032, 9.952, 21.26], [5.79, 9.056, 17.531], [3.788, 6.166, 18.604], [7.667, 8.052, 18.051], [9.081, 2.33, 18.982], [2.06, 2.221, 18.937], [1.946, 10.16, 19.085], [3.79, 0.87, 20.778], [2.032, 8.508, 22.788], [3.708, 0.961, 18.603], [0.378, 10.237, 17.036], [7.28, 0.871, 20.779], [0.284, 3.59, 20.965], [5.529, 8.512, 22.794], [2.036, 4.704, 21.254], [9.032, 6.067, 22.734], [5.535, 3.265, 22.78], [1.375, 4.545, 13.561], [3.711, 4.801, 15.146], [1.387, 7.75, 13.343], [3.514, 0.458, 12.448], [6.274, 5.113, 14.236], [5.947, 1.006, 12.487], [5.41, 8.563, 15.585], [2.961, 1.75, 16.658], [5.176, 3.399, 15.199], [3.992, 5.883, 12.759], [3.427, 7.276, 16.825], [3.752, 1.517, 14.116], [2.208, 3.596, 15.162], [5.207, 2.658, 13.352], [6.993, 8.344, 14.422], [9.167, 1.175, 13.774]]}, "structure_after_r2SCAN": {"cell_angstrom": [10.5, 10.5, 28.0], "elements": "O O Si O O O O O O Si Si O Si Si Si O O O Si O O O Si O O O Si Si O O Si O O O Si O Si O O Si O O O O O Si O Si O Si Si O O Si Si Si O O O O O Si O O O O Si Si O O O O Hf O O Hf Hf O O Hf O O O Hf O O O O O O O O O Hf O O O Hf Hf O O Hf O Hf O O Hf O Hf O Hf O O O Hf O Hf Hf O O O O O Hf Hf O Hf Hf Hf Hf O O O O O O Hf O O O O Hf O O Li Li Ta Li Li O O O O Li O O O Ta Li O", "tags": "0111101110000010111110111110000101101110001000100110001101101110110101012112212111112221121122221122211112222121211112222211211211111122112222221111111111111111", "positions_angstrom": [[4.499, 5.243, 8.03], [2.19, 2.589, 9.478], [2.558, 1.962, 15.086], [7.223, 2.915, 13.767], [8.483, 6.054, 13.78], [5.368, 9.921, 7.86], [8.044, 1.949, 11.462], [7.491, 9.991, 10.9], [1.582, 3.627, 11.739], [0.792, 3.009, 8.681], [7.914, 2.068, 6.406], [8.447, 5.785, 8.54], [2.76, 0.124, 5.666], [0.438, 2.083, 5.896], [7.535, 6.065, 9.842], [2.792, 8.955, 5.253], [3.68, 4.614, 17.235], [7.085, 7.634, 9.867], [9.249, 6.561, 15.154], [9.704, 3.412, 12.617], [10.287, 7.256, 12.206], [0.823, 3.657, 5.511], [3.804, 8.372, 10.795], [6.003, 1.26, 9.825], [7.581, 7.919, 12.436], [0.5, 1.248, 11.91], [2.902, 3.185, 10.824], [3.788, 9.513, 8.054], [1.086, 4.467, 7.962], [6.609, 2.054, 5.401], [2.963, 7.455, 6.084], [4.142, 6.956, 10.099], [4.731, 3.863, 5.776], [3.856, 2.274, 11.713], [4.616, 5.493, 9.606], [4.02, 1.155, 5.248], [4.005, 7.613, 15.356], [8.519, 7.994, 15.559], [2.655, 8.411, 11.895], [8.201, 5.135, 7.083], [9.337, 1.757, 5.653], [6.716, 5.608, 6.514], [0.448, 9.511, 13.424], [8.079, 3.522, 7.111], [2.84, 0.066, 7.285], [6.01, 0.874, 8.276], [6.18, 5.202, 9.925], [5.057, 2.26, 5.934], [9.622, 5.495, 6.313], [0.206, 2.793, 11.473], [6.83, 0.936, 11.172], [3.342, 8.028, 7.561], [1.396, 0.926, 5.206], [5.08, 5.308, 6.501], [8.789, 6.759, 12.36], [8.494, 2.352, 12.988], [7.493, 1.018, 7.597], [2.183, 6.055, 13.153], [3.647, 4.54, 10.415], [1.676, 6.366, 6.1], [8.414, 5.761, 11.149], [6.814, 8.57, 11.154], [10.221, 2.991, 9.908], [4.261, 6.503, 5.703], [3.516, 9.497, 9.655], [8.925, 5.285, 16.069], [0.707, 5.04, 6.45], [0.242, 0.572, 13.407], [0.707, 1.94, 7.478], [1.261, 1.211, 14.502], [5.08, 1.998, 7.547], [5.241, 8.762, 11.522], [8.953, 4.692, 21.303], [5.547, 10.29, 19.195], [5.157, 4.396, 12.755], [3.702, 2.105, 22.408], [7.202, 2.106, 22.41], [5.423, 4.885, 19.195], [5.451, 6.054, 22.783], [1.889, 8.839, 17.53], [5.264, 7.444, 18.762], [6.556, 5.439, 16.98], [-0.07, 7.788, 17.673], [8.998, 9.164, 17.181], [0.198, 8.828, 21.027], [8.954, 3.249, 22.832], [3.701, 8.827, 21.024], [2.708, 8.392, 14.73], [7.399, 2.77, 17.175], [3.705, 6.106, 20.824], [7.25, 10.403, 17.101], [2.069, 7.436, 18.969], [7.196, 8.826, 21.025], [8.946, 9.94, 21.31], [7.199, 6.107, 20.824], [8.947, 0.806, 22.782], [2.028, 4.896, 19.206], [0.394, 6.217, 18.773], [5.449, 9.944, 21.313], [7.206, 3.577, 21.016], [1.95, 3.247, 22.826], [0.177, 1.091, 18.677], [5.271, 2.146, 18.436], [5.578, 3.732, 17.129], [8.916, 5.208, 19.006], [0.202, 6.108, 20.823], [5.454, 4.694, 21.301], [5.45, 0.809, 22.789], [0.198, 7.351, 22.413], [0.123, 2.467, 17.104], [3.7, 7.352, 22.413], [3.736, 9.795, 17.454], [8.946, 8.495, 22.837], [4.557, 6.334, 14.58], [9.142, 3.804, 17.392], [0.291, 6.919, 14.845], [6.99, 6.244, 18.704], [0.2, 2.104, 22.407], [1.949, 6.052, 22.779], [3.704, 3.576, 21.014], [1.95, 0.805, 22.78], [0.198, 0.857, 20.823], [8.987, 10.242, 19.079], [7.253, 1.245, 18.663], [7.196, 7.351, 22.414], [0.503, 4.944, 17.298], [1.926, 3.538, 17.404], [1.949, 9.939, 21.308], [5.718, 9.033, 17.582], [3.696, 6.14, 18.643], [7.588, 8.028, 18.108], [9.002, 2.308, 19.028], [1.986, 2.193, 18.956], [1.863, 10.14, 19.144], [3.707, 0.857, 20.826], [1.949, 8.494, 22.836], [3.636, 0.939, 18.64], [0.298, 10.211, 17.088], [7.197, 0.857, 20.826], [0.202, 3.577, 21.012], [5.447, 8.498, 22.842], [1.953, 4.691, 21.301], [8.95, 6.054, 22.781], [5.452, 3.251, 22.828], [1.314, 4.475, 13.587], [3.617, 4.812, 15.218], [1.376, 7.685, 13.332], [3.876, 0.514, 12.442], [6.162, 5.203, 14.389], [5.884, 0.99, 12.477], [5.35, 8.537, 15.643], [2.928, 1.722, 16.683], [5.166, 3.492, 15.217], [3.976, 5.844, 12.81], [3.328, 7.259, 16.849], [3.814, 1.557, 14.157], [2.162, 3.554, 15.19], [5.258, 2.722, 13.38], [6.938, 8.311, 14.463], [9.21, 1.098, 13.767]]}, "run_times": ["melt and quench of 2 cells with the learned potential PET-MAD, 64 runs (160 atoms): 2,686 to 5,239 s each on 4 vCPUs (AMD EPYC, Intel Xeon).", "r²SCAN relaxation, 127 runs (160 atoms): 99 to 911 s each on 16 vCPUs (AMD EPYC, Intel Xeon).", "HSE06 single point, 3 runs (160 atoms): 622 to 738 s each on 16 vCPUs (Intel Xeon)."]}